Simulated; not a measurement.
{"formula": "CrVF6", "space_group": "R-3", "property": "lattice thermal conductivity", "of": {"temperature_K": 600}, "method": {"name": "the phonons' Boltzmann equation with three-phonon, four-phonon and isotope scattering but none by spins, and wave-like tunnelling between branches, on forces from r²SCAN+U", "program": "The DFT code, phono3py 4.13 and FourPhonon 1.3, with our own scripts for the force constants", "known_error": "In our test of r²SCAN near 300 K on 7 crystals with such strongly damped phonons, it was typically a factor of 1.4 from the measured value, and mostly too low. None of those was a metal or a magnet, or held hydrogen."}, "notes": ["The crystal is taken as perfectly ordered, and any mixing of its elements on one kind of site, as in a solid solution, would usually lower the conductivity, and greatly if their masses differ widely.", "The conductivity is a mean over directions, for the perfect lattice as it is at 0 K, whether or not that survives to this temperature.", "The force constants were fitted to the forces in 170 randomly displaced supercells, with Born charges found by perturbation theory with PBEsol+U, on the crystal as relaxed in that, with a U of 2.8 eV on Cr and 2.4 eV on V.", "The forces are those of the ferromagnetic state that was calculated, at 0 K. Heat that the spins carry is left out, and so is their scattering of phonons. That scattering would lower the lattice's part, above all where the spins are disordered. In our test at 300 K, MnF₂, MnO and MnTe, and NiO and Fe₂O₃ with a U, came out at 0.7 to 1.4 times their measured conductivities, but Cr₂O₃ at 3.4 times.", "The strongest bonds set the cubic forces' share, which says little of a loosely held atom.", "The carriers' medians are weighted by the heat that each mode carries, and that of the free path needn't be the product of the other two. These medians follow whichever modes still carry the heat, so more scattering can raise them.", "Branches are counted from the lowest at each wavevector.", "The phonons' mesh has 1,089 wavevectors, and a listed mode's share of the heat is that of all its equivalent wavevectors together. The modes nearest Γ also stand for the longer waves that the mesh misses, so their shares, and those of the lowest frequencies, depend on the mesh.", "Tunnelling between branches is in the conductivity, and is left out of the shares of the heat and of the medians.", "The heat capacity and the diffusivity too are the vibrations' alone.", "Wavevectors q are in the reciprocal axes of the conventional cell.", "The remaining notes are on the crystal's structure and ground state.", "In our tests on five chlorides and bromides, the gap in r²SCAN with a U was up to 1.5 eV too narrow. We have tested no fluoride, whose gap may be several eV too narrow.", "r²SCAN+U can choose the wrong magnetic order, or give one to a crystal that really has none."], "caution": "Some of these results are doubtful; see the notes after them.", "structure": {"cell": {"a": 4.985, "c": 13.385}, "sites": [["Cr", "3a", 0, 0, 0], ["V", "3b", 0, 0, 0.5], ["F", "18f", 0.002, 0.3743, 0.749]], "relaxed_in": "r²SCAN+U (U = 1 eV on Cr and 1 eV on V)", "starting_structure": "a calculated one from the Alexandria database"}, "values": {"conductivity_W_per_m_K": 6.3, "conductivity_by_axis_W_per_m_K": {"a": 5.4, "b": 5.4, "c": 8.0}, "isotopically_pure_conductivity_W_per_m_K": 6.3, "conductivity_in_100_nm_grains_W_per_m_K": 5.3, "conductivity_by_axis_within_one_100_nm_grain_W_per_m_K": {"a": 4.7, "b": 4.7, "c": 6.5}, "frequency_below_which_heat_is_carried_in_100_nm_grains_cm-1": {"50%": 98, "90%": 355}, "percent_of_heat_by_the_lowest_three_branches_in_100_nm_grains": 72, "lattice_thermal_diffusivity_mm2_per_s": 1.9, "isochoric_heat_capacity_MJ_per_m3_K": 3.25, "heat_carriers": {"median_free_path_nm": 11, "median_speed_km_per_s": 3.7, "median_lifetime_ps": 3.0, "percent_of_heat_capacity_that_carries_half_the_heat": 2.3}, "frequency_below_which_heat_is_carried_cm-1": {"50%": 88, "90%": 335}, "percent_of_heat_by_frequency_cm-1": {"0 to 50": 25, "50 to 100": 34, "100 to 150": 18, "150 to 200": 5, "200 to 250": 5, "250 to 300": 2, "300 to 350": 3, "350 to 400": 3, "400 to 450": 3, "over 450": 2}, "percent_of_heat_by_branch": {"1": 34, "2": 28, "3": 15, "4": 1, "5": 2, "6": 2, "7 to 24": 20}, "modes_that_carry_the_most_heat": [{"branch": 1, "at": "q = (1/11, 0, 0)", "equivalent_wavevectors": 6, "frequency_cm-1": 23, "speed_km_per_s": 4.5, "lifetime_ps": 26, "percent_of_heat": 3.7}, {"branch": 2, "at": "q = (1/11, 0, 0)", "equivalent_wavevectors": 6, "frequency_cm-1": 25, "speed_km_per_s": 4.2, "lifetime_ps": 25, "percent_of_heat": 3.0}, {"branch": 2, "at": "q = (0, 1/11, 1/3)", "equivalent_wavevectors": 6, "frequency_cm-1": 34, "speed_km_per_s": 4.1, "lifetime_ps": 23, "percent_of_heat": 2.7}, {"branch": 3, "at": "q = (1/11, 0, 0)", "equivalent_wavevectors": 6, "frequency_cm-1": 37, "speed_km_per_s": 6.2, "lifetime_ps": 9.5, "percent_of_heat": 2.5}, {"branch": 3, "at": "q = (0, 0, 1/3)", "equivalent_wavevectors": 2, "frequency_cm-1": 47, "speed_km_per_s": 5.6, "lifetime_ps": 14, "percent_of_heat": 1.4}, {"branch": 1, "at": "q = (0, 1/11, 1/3)", "equivalent_wavevectors": 6, "frequency_cm-1": 30, "speed_km_per_s": 3.1, "lifetime_ps": 17, "percent_of_heat": 1.2}, {"branch": 3, "at": "q = (1/11, 0, 1/3)", "equivalent_wavevectors": 6, "frequency_cm-1": 60, "speed_km_per_s": 5.4, "lifetime_ps": 5.7, "percent_of_heat": 1.2}, {"branch": 2, "at": "q = (1/11, 1/11, 1/3)", "equivalent_wavevectors": 6, "frequency_cm-1": 49, "speed_km_per_s": 4.8, "lifetime_ps": 8.4, "percent_of_heat": 1.1}], "heat_capacity_weighted_anharmonic_linewidth_percent_of_frequency": 4.1, "cubic_forces_at_classical_thermal_displacements_percent_of_harmonic": 25, "four_phonon_percent_of_heat_carrying_phonons_scattering": 14, "tunnelling_percent_of_conductivity": 11}, "ground_state": {"method": "r²SCAN+U", "program": "dft", "energy_above_hull_meV_per_atom": 0, "magnetic_order": "ferromagnetic"}, "notes_on_the_results": {"notes": ["The conductivity would be 15% higher without four-phonon scattering, and 1% lower in the relaxation-time approximation.", "Our own correction for the longest sound waves, which phono3py's mesh samples poorly, gives 8% of the conductivity.", "The grains' walls are taken to scatter every phonon. The conductivity in grains includes 0.68 W/(m K) of tunnelling, which was calculated again with the walls' scattering added to the modes' widths. The values by axis within one grain include tunnelling.", "Tunnelling isn't calculated again for the mean values without four-phonon scattering and with one isotope of each element, but is held at 0.68 W/(m K).", "By the fitted force constants, the lowest optical mode at Γ is 142 cm⁻¹, with 100% of its kinetic energy on F; and the lowest mode of the waves that double the cell, at q = (0, 1/2, 1), is 87 cm⁻¹, with 46% of its kinetic energy on F, 28% on Cr and 26% on V. A mode can be low because its atoms are heavy, so these shares needn't show which atom is held most loosely.", "At 600 K its phonons are strongly damped. Heat then also shifts their frequencies, which is left out, and can change the value by a third or more.", "A separate calculation of its harmonic spectrum, by frozen waves, found no imaginary mode at its own wavevectors."]}, "run_times": {"this_property": ["Drawing of randomly displaced supercells: 1 s on 4 vCPUs (AMD EPYC).", "r²SCAN+U single point, 158 runs (spin-polarised): from 11 s (24 atoms, 24 k-points) to 2.8 min (40 atoms, 16 k-points) on 16 vCPUs, summing to 82 min.", "r²SCAN+U single point, 16 runs (24 atoms, 18 k-points, spin-polarised): 33 s to 1.8 min each on 4 vCPUs (AMD EPYC), summing to 16 min.", "PBEsol+U single point, 5 runs (8 atoms, spin-polarised): from 5 s (4×4×4 k-mesh, light settings) to 15 s (432 k-points) on 4 vCPUs (AMD EPYC), summing to 42 s.", "PBEsol+U search for the lowest filling of the orbitals, 2 runs (8 atoms, 3×3×3 k-mesh, spin-polarised, light settings): 3 to 12 s each on 4 vCPUs (AMD EPYC).", "PBEsol+U relaxation (8 atoms, 98 k-points, spin-polarised, 6 steps): 13 s on 4 vCPUs (AMD EPYC).", "PBEsol+U single point with band energies, 3 runs (8 atoms, 432 k-points, spin-polarised): from 15 s (bands at 40 k-points) to 20 s (bands at 93 k-points) on 4 vCPUs (AMD EPYC), summing to 51 s.", "PBEsol+U DFPT permittivity and Born charges with their ground state (8 atoms, 196 k-points, 256-point k-mesh for the field's response in a reduced basis, 840-point k-mesh for the sum of the electric susceptibility, spin-polarised): 1.7 min on 16 vCPUs (AMD EPYC).", "phono3py and FourPhonon, phonon Boltzmann transport with three-phonon scattering and randomly sampled four-phonon processes, after a fit of force constants to given forces (8 atoms, 1,089 three-phonon q-points): 3.4 min on 16 vCPUs (AMD EPYC).", "Together these used 25 vCPU-hours."]}}